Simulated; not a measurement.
{"formula": "ZnTiN2", "space_group": "Pna2_1", "property": "Seebeck coefficient against doping and temperature", "of": {"carriers": "electrons"}, "method": {"name": "Boltzmann equation at a constant relaxation time, on r²SCAN's bands with spin–orbit coupling", "program": "The DFT code and BoltzTraP2 26.3.1", "known_error": "In our only tests with gaps over 1 eV in r²SCAN, on three oxides and TiCoSb, whose gaps reach 2.2 eV, it fell short of all 14 measured coefficients, typically by a third."}, "notes": ["BoltzTraP2 interpolated the bands from 303 k-points that symmetry leaves distinct, and misses further points near the edges by about 2 meV.", "Each mass is that of one parabolic band with as many electrons and the same conductivity or Seebeck coefficient.", "The values without an axis are for grains of all orientations side by side.", "While one sign of carrier conducts, the coefficient depends on how the relaxation time changes with energy, and not on its length. The second set of values has scattering in proportion to the density of states, which in doped crystals missed measurements by more, nearly always falling short, and sometimes had the wrong sign.", "Doping only moves the Fermi level in the static crystal's bands, which is crude at 10²¹ per cm³. Phonon drag and polarons are left out, and whether the crystal can be so doped or so heated isn't calculated.", "The remaining notes are on the crystal's structure and ground state.", "The gap in r²SCAN is typically 20 to 30% too narrow, by our tests."], "caution": "Some of these results are doubtful; see the notes after them.", "values": {"net_doping_per_cm3": [1e+18, 1e+19, 1e+20, 1e+21], "seebeck_coefficient_microvolt_per_K": {"300 K": [-554, -358, -173, -59], "600 K": [-665, -468, -276, -131], "900 K": [-750, -552, -357, -188]}, "seebeck_coefficient_with_scattering_by_density_of_states_microvolt_per_K": {"300 K": [-492, -296, -116, 3], "600 K": [-585, -387, -194, -32], "900 K": [-651, -453, -257, -79]}, "seebeck_coefficient_by_axis_microvolt_per_K": {"a": {"300 K": [-546, -348, -160, -41], "600 K": [-647, -449, -257, -122], "900 K": [-737, -539, -345, -183]}, "b": {"300 K": [-555, -358, -174, -58], "600 K": [-661, -464, -271, -116], "900 K": [-733, -535, -340, -164]}, "c": {"300 K": [-561, -364, -181, -68], "600 K": [-681, -484, -292, -148], "900 K": [-771, -573, -379, -208]}}, "conductivity_over_relaxation_time_1e18_per_ohm_m_s": {"300 K": [0.025, 0.25, 2.3, 15], "600 K": [0.019, 0.19, 1.8, 13], "900 K": [0.013, 0.13, 1.3, 11]}, "conductivity_over_relaxation_time_by_axis_1e18_per_ohm_m_s": {"a": {"300 K": [0.021, 0.21, 1.9, 9.1], "600 K": [0.014, 0.14, 1.3, 8.3], "900 K": [0.0092, 0.092, 0.89, 6.9]}, "b": {"300 K": [0.028, 0.28, 2.6, 18], "600 K": [0.021, 0.21, 2.0, 14], "900 K": [0.014, 0.14, 1.4, 11]}, "c": {"300 K": [0.026, 0.26, 2.5, 19], "600 K": [0.021, 0.21, 2.1, 17], "900 K": [0.017, 0.17, 1.6, 14]}}, "fermi_level_above_the_conduction_band_bottom_eV": {"300 K": [-0.1, -0.04, 0.03, 0.17], "600 K": [-0.27, -0.15, -0.03, 0.13], "900 K": [-0.48, -0.3, -0.12, 0.08]}, "conductivity_mass_in_electron_masses": {"300 K": [1.1, 1.1, 1.2, 1.8], "600 K": [1.5, 1.5, 1.6, 2.1], "900 K": [2.1, 2.1, 2.2, 2.6]}, "seebeck_mass_in_electron_masses": {"300 K": [1.6, 1.6, 1.6, 2.0], "600 K": [1.9, 1.9, 1.9, 2.5], "900 K": [2.4, 2.4, 2.5, 2.9]}, "highest_power_factor_over_relaxation_time_1e10_W_per_m_K2_s": {"300 K": 7.2, "600 K": 22, "900 K": 38}, "doping_at_that_power_factor_per_cm3": {"300 K": 1e+20, "600 K": 1e+21, "900 K": 1e+21}, "seebeck_coefficient_at_that_power_factor_microvolt_per_K": {"300 K": -149, "600 K": -131, "900 K": -188}, "gap_of_these_bands_eV": 2.68}, "structure": {"cell": {"a": 5.653, "b": 6.525, "c": 5.189}, "sites": [["Zn", "4a", 0.0867, 0.124, 0], ["Ti", "4a", 0.0835, 0.6258, 0.0008], ["N", "4a", 0.0709, 0.6147, 0.6301], ["N", "4a", 0.0896, 0.1349, 0.6058]], "relaxed_in": "r²SCAN", "starting_structure": "a calculated one from the Materials Project"}, "ground_state": {"method": "r²SCAN", "program": "dft", "energy_above_hull_meV_per_atom": 0, "magnetic_order": "none"}, "notes_on_the_results": {"notes": ["The bands have a gap of 2.68 eV, against a gap of 2.69 eV without spin–orbit coupling.", "Within 0.3 eV of their bottom, the conduction bands have minima at a point near k = (0.18, 0, 0) (2 valleys), at the zone-boundary point k = (0.5, 0, 0) (one valley, in one spin–orbit branch, 0.21 eV higher) and at Γ (one valley, 0.27 eV higher). Here k is in the reciprocal axes of the conventional cell. Valleys with a barrier of under 15 meV between them count as one. Where the coupling parts the spins, a valley that is named for a point may lie beside it.", "The highest power factor is sought among the dopings of 10¹⁷ to 10²¹ per cm³ that give the coefficient the carriers' own sign, and leave the Fermi level within 0.5 eV of the gap. At 600 and 900 K it is still rising at one of those limits.", "The remaining notes are on the crystal's structure and ground state.", "Only estimates put some other structures of this formula higher, so one may still be lower. They rest partly on a stored DFT result in the DFT code's r²SCAN, and partly on a structure that a learned potential relaxed, and DFT didn't."]}, "run_times": {"this_property": ["r²SCAN+SOC single point with band energies, 3 runs (16 atoms, 48 k-points): from 25 s (bands at 45 k-points) to 61 s (bands at 182 k-points) on 16 vCPUs (AMD EPYC), summing to 2.1 min.", "BoltzTraP2, band interpolation and Boltzmann transport (16 atoms, 34 bands, 303 irreducible k-points): 9 s on 4 vCPUs (AMD EPYC).", "BoltzTraP2, band interpolation and search for valleys (16 atoms, 34 bands, 303 irreducible k-points): 3 s on 4 vCPUs (AMD EPYC).", "Together these used 35 vCPU-minutes."]}}